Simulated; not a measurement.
{"formula": "Ti3W", "space_group": "Fm-3m", "property": "dilute substitutional solute", "of": {"solute": "Si"}, "method": {"name": "r²SCAN supercell, relaxed in a fixed cell and corrected for its strain", "program": "dft", "known_error": "In pure non-magnetic metals, plain r²SCAN missed 22 measured heats of solution by 0.13 eV on average and up to 0.5, 32 changes of volume by 0.6 Å³ and up to 3.8, with transition metals' the worst, and 18 bindings with a vacancy by 0.07 eV and up to 0.2, and all three heats at saturation were 0.3 to 0.7 eV too high; no compound was checked; no magnet was checked in this functional."}, "notes": ["One atom of Si took the place of one of W or Ti in a ferromagnetic supercell of 64 atoms that repeats every 11.1 Å, and the atoms were relaxed in the fixed cell. Each of three unlike sites was calculated.", "No site between the atoms was calculated. Each relaxation kept its starting symmetry, so a lower form with less would have been missed. Zero-point motion and the entropy of vibrations are left out.", "An element's sites are numbered in the order in which the structure lists them.", "The values leave out spin–orbit coupling.", "The remaining notes are on the crystal's structure and ground state.", "r²SCAN can give a metal moments that are too large, or that the real one lacks, and can choose the wrong order."], "values": {"replaces": "W", "heat_of_solution_from_its_element_eV": -2.13, "chemical_potential_of_the_replaced_atom_for_that_heat_from_its_element_eV": -0.11, "heat_of_solution_at_saturation_eV": 0.01, "change_of_volume_Å3_per_solute_atom": 0.1}, "structure": {"cell": {"a": 6.418}, "sites": [["Ti", "4a", 0, 0, 0], ["Ti", "8c", 0.25, 0.25, 0.25], ["W", "4b", 0.5, 0.5, 0.5]], "relaxed_in": "r²SCAN", "starting_structure": "an ordered model of a disordered alloy, made by putting other elements into a structure from the Materials Project or the Crystallography Open Database and relaxing it with the learned potential PET-OMat"}, "ground_state": {"method": "r²SCAN", "program": "dft", "energy_above_hull_meV_per_atom": 81, "magnetic_order": "ferromagnetic"}, "notes_on_the_results": {"notes": ["Its heat of solution on W is −2.13 eV, counted from Si (space group Fd-3m), so dissolving it gives off heat. That is for the growth of the host that favours the solute most, with a chemical potential, counted from the element at 0 K, of −0.11 eV for W, in equilibrium with elemental Ti. It would be −1.65 eV on Ti1 and −1.21 eV on Ti2, in the growth that favours each. At saturation the heat on W is 0.01 eV, with chemical potentials, counted from the elements at 0 K, of −2.14 eV for Si and −0.11 eV for W, in equilibrium with elemental Ti and solid Ti₂Si (structure by analogy). That heat depends on how stable solid Ti₂Si really is, for which only a predicted structure was used. With little or no cost even then, it may dissolve far beyond the dilute limit, or form a compound that isn't listed. The host lies 81 meV per atom above its competing phases, which set the chemical potentials. Its own atoms' are on average that much higher, and one element's may be several times that, which would shift the heats.", "Relaxing moves the nearest atoms: 14 Ti by 0.02 Å outwards on average. By the cell's stress and the host's bulk modulus, each atom of Si would hardly change the crystal's volume, by 0.1 Å³. The Si has next to no moment. It changes the crystal's net moment by +1.47 μB.", "The remaining notes are on the crystal's structure and ground state.", "Another structure of this formula, one from Alexandria in space group P2_1/m, lies 12 meV per atom below the crystal."]}, "run_times": {"this_property": ["Choice of a supercell: 2 s on 16 vCPUs (AMD EPYC).", "r²SCAN single point, 3 runs (4 atoms, 3,456 k-points, spin-polarised): 10 to 15 s each on 4 vCPUs (AMD EPYC), summing to 37 s.", "r²SCAN single point, 3 runs (64 atoms, 6×6×6 k-mesh, spin-polarised): 2.5 to 4.7 min each on 16 vCPUs (AMD EPYC), summing to 10 min.", "r²SCAN relaxation in a fixed cell, 6 runs (64 atoms, 3×3×3 k-mesh, spin-polarised): from 46 s (3 steps) to 2.2 min (4 steps) on 16 vCPUs (AMD EPYC), summing to 7.5 min.", "Together these used 4.8 vCPU-hours.", "Its runs, timed or not, include those on the perfect crystal, but not any shared ones behind its elements' energies and its competing phases."]}}